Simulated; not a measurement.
{"formula": "LiCuCO3", "space_group": "P2_1/c", "property": "point defect", "of": {"defect": "interstitial H"}, "method": {"name": "HSE06 supercell at one k-point, with the atoms held where r²SCAN left them after a search in PBEsol, and corrected for its size", "program": "VASP 6.6.1, with our DFT code for the band gap and the permittivities, and pydefect 0.10.1 for the correction"}, "notes": ["Charges from +1 to −1 were calculated, in a supercell of 144 atoms whose images lie 9.3 Å apart. There, at one mean-value k-point, away from Γ, VASP relaxed twelve defect structures with PBEsol, and then, with r²SCAN, the best at each charge that the defect held. A relaxation stops, often at its first step in the second functional, once it is predicted to gain under 4 meV more in the first or 8 meV in the second, and that gain is counted. One that runs out of steps may have up to 50 meV left. The size correction (after Kumagai and Oba) uses a static permittivity of 6.3 to 9.9 by axis.", "Only its likeliest places were calculated, so a lower one may have been missed. Only the nearest neighbours are listed, so longer bonds may be left out.", "The remaining notes are on the crystal's structure and ground state.", "r²SCAN binds monovalent Cu in oxides too weakly against divalent Cu and the metal, by about 0.1 eV for each Cu atom in our test against measurement. So it makes Cu₂O unstable against CuO and Cu, though the real one is stable.", "r²SCAN puts Cu's and Ag's filled d levels too high, so such a compound's gap is typically 0.8 to 1.5 eV too narrow, and can close."], "caution": "Some of these results are doubtful; see the notes after them.", "structure": {"cell": {"a": 4.636, "b": 3.035, "c": 16.637, "beta": 95.21}, "sites": [["Li", "4e", 0.1754, 0.2492, 0.0609], ["Cu", "4e", 0.2976, 0.67, 0.7225], ["C", "4e", 0.2844, 0.17, 0.3831], ["O", "4e", 0.142, -0.0033, 0.3202], ["O", "4e", 0.1524, 0.2425, 0.445], ["O", "4e", 0.4417, 0.7386, 0.6177]], "relaxed_in": "r²SCAN", "starting_structure": "a calculated one from the Alexandria database"}, "values": {"host_band_gap_eV": 3.56, "stable_charges": [1, 0, -1], "transition_levels": [{"charges": "+1/0", "above_valence_band_eV": 0.2, "below_conduction_band_eV": 3.37}, {"charges": "0/-1", "above_valence_band_eV": 1.6, "below_conduction_band_eV": 1.96}]}, "ground_state": {"method": "r²SCAN", "program": "our DFT code", "energy_above_hull_meV_per_atom": 35, "magnetic_order": "none"}, "notes_on_the_results": {"notes": ["VASP then ran HSE06 on three of the defect's structures and on the perfect cell, with the atoms held. Those are the states that were stable in r²SCAN or might become so, and the hybrid hasn't tested any other charge. The valence-band top is the perfect cell's highest level, moved by r²SCAN's step from its k-point to the true top, and the gap of 3.6 eV is HSE06's by our DFT code.", "As the Fermi level rises through the gap, the defect's charge goes from +1 to 0, then −1. (+1/0) lies 0.20 eV above the valence-band top and 3.37 eV below the conduction-band bottom. (0/−1) lies 1.60 eV above the valence-band top and 1.96 eV below the conduction-band bottom.", "Counting from the valence-band top, the study from r²SCAN's energies, in the same gap, has (+1/0) at 0.89 eV; (0/−1) at 2.02 eV.", "At a charge of +1, it has 3 Cu at 1.58 to 1.70 Å. At a charge of 0, with one unpaired electron and 68% of the atoms' spin on three Cu, it has 3 Cu at 1.59 to 1.68 Å. At a charge of −1, it has 3 Cu at 1.55 to 1.66 Å.", "HSE06 often makes so wide a gap too narrow, by a few tenths of an eV or, in the widest, by over 2 eV, so levels may lie further from one edge or both than is given, and one just inside the true gap may be missed.", "The remaining notes are on the crystal's structure and ground state.", "Learned potentials relaxed some other structures of this formula and put them higher, and DFT didn't calculate them, so one may still be lower."], "on_the_method": {"known_error": "This sort of defect wasn't checked systematically, but donors' levels deeper than 0.1 eV were 0.3 eV from measured ones on average, and anion vacancies' 0.5 eV."}}, "run_times": {"this_property": ["Our DFT code, r²SCAN single point (24 atoms, 40 k-points): 17 s on 4 vCPUs (Intel Xeon).", "Our DFT code, HSE06 single point with band energies (24 atoms, 50 k-points, bands at 1 k-point): 60 s on 16 vCPUs (AMD EPYC).", "Our DFT code, r²SCAN single point with band energies (24 atoms, 100 k-points, bands at 4 k-points): 6 s on 16 vCPUs (AMD EPYC).", "Our DFT code, r²SCAN DFPT Γ-point phonons, permittivity and Born charges with their ground state (24 atoms, 70 k-points, further k-points of its own for the field's response): 49 s on 16 vCPUs (AMD EPYC).", "pydefect, finite-size charge corrections, 14 runs: 2 to 5 s each on 4 vCPUs (AMD EPYC), summing to 53 s.", "Its runs, timed or not, include those on the perfect crystal, and the semilocal search for the defect's structures."]}}